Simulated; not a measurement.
{"series": "NH₂ on the dangling bonds in a stack of Al₂O₃ on In₀.₅Ga₀.₅As(110)", "what_changes": "the site", "about": "These values are gathered from the members' own records, and the series may have further members that aren't given here. A pair of members is compared in the methods that have both. The methods disagree on it if two put it in opposite orders, each by more than any stated margin, and it's otherwise too close to tell if one is within that margin. Signs are counted likewise. A percentage is null where the mean size is within the margin. Agreement between methods doesn't show that they're right.", "quantities": [{"quantity": "the binding energy against the free atoms or radicals, in eV, with the Fermi level at mid-gap in In₀.₅Ga₀.₅As", "methods_and_checks": ["Plane-wave PAW DFT, with waves that fade out about a cutoff of 510 eV and end at 561, the one k-point (¼, ¼, ¼) and 0.01 eV of Gaussian smearing. The meta-GGA r²SCAN and the screened hybrid HSE06 each relaxed all the atoms, at a fixed lattice. The learned potential PET-MAD proposed the forms. Each defect is in its lowest held charge, and a group such as OH is whole unless a note says otherwise. A layer's band edges are calculated apart, in the same functional on a k-mesh, and lined up by the potential at its inner atoms. They are the bulk material's, and lack a thin layer's confinement, though a monolayer's are those of the lone sheet. A crystal's have r²SCAN's shift from spin–orbit coupling, which nothing else has, and a glass's lie in the tails of its bands. Against 10 measured activation energies of H₂'s reaction with dangling bonds and of the H's loss, with zero-point terms, HSE06 was 0.35 eV off on average (16% of their size). That missed our marks, but beat predicting no change between like cases. The others' mean misses were: HISS 0.36 eV (17%), r²SCAN 0.39 eV (18%). At the Si and Ge of a channel, its barriers counted from H₂ in the gas were on average 0.33 eV too low (21%), and its energies to free an H atom 0.48 eV too high (18%). Some of the measured barriers count from H₂ dissolved in the oxide, which could move that first error by 0.1 eV (6%) either way. Those are all in Si, SiGe, SiC or SiO₂, and no other material's, passivant's or step's energy was checked. r²SCAN's anharmonic X–H stretches were on average 2.6% from 12 measured ones, some of them on free surfaces. That failed our check, as it did no better between like cases than predicting no change. Against 10 measured levels of dangling bonds at Si and SiC under SiO₂, HSE06 was 0.58 eV off on average (28% of the gap). That failed our check, as it did no better between like cases than predicting no change. On Si its +1/0 levels were on average 0.31 eV too low (28%), and its 0/−1 levels 0.13 eV too high (12%). On SiC those of a C adatom over a second-layer C, which may not be the measured centre, were 2.01 eV too high (62%). Against 46 measured levels of main-group defects in bulk crystals, placed in the middle of such stacks' channels, HSE06 gave a value for 43, and was 0.13 eV off on average (7% of the gap). That missed our marks, but beat predicting no change between like cases. Against 24 measured levels of transition metals placed likewise, HSE06 was 0.18 eV off on average (13% of the gap). That passed our check. Against 9 measured levels in insulators, which are less surely assigned, HSE06 gave a value for 7, and was 0.54 eV off on average (8% of the insulator's calculated gap), mostly too low. That missed our marks, but beat predicting no change between like cases. Against 36 measured valence offsets at insulators, HSE06 was 0.73 eV off on average (36% of their size), mostly too low. That missed our marks, but beat predicting no change between like cases. HSE06's isotropic hyperfine couplings were a median of 22% from 9 measured ones. That missed our marks, but beat predicting no change between like cases. For Al₂O₃ on In₀.₅Ga₀.₅As(110), the HSE06 barrier for holes from In₀.₅Ga₀.₅As into amorphous Al₂O₃, as a mean over its interfaces, is 1.04 eV (39%) over one laboratory's measurement. For Al₂O₃ on In₀.₅Ga₀.₅As(110), the HSE06 barrier for electrons from the valence edge of In₀.₅Ga₀.₅As into amorphous Al₂O₃, as a mean over its interfaces, is 1.63 eV (48%) under the median of 2 laboratories' measurements. On Al₂O₃ on In₀.₅Ga₀.₅As(110): Its faces' As was allowed to bond to the film's metal but not to O, which sets a large dipole. Six As and two Ga atoms there are threefold. In HSE06 the film's bands, and probably its defects' levels with them, lie 1.5 eV lower against the channel than on a cation-terminated (001) face, and the barrier for electrons is 1.2 eV in place of 2.8. Measured barriers are nearer the latter."], "members": [{"member": "a dangling bond on As, backed by two Ga and one In, at H112, 0.6 Å into the In₀.₅Ga₀.₅As from interface 1, the upper (110) face of In₀.₅Ga₀.₅As under Al₂O₃", "note": "At mid-gap HSE06 has the charge −1 when bare, and 0 with the passivant. The stack was built round an H atom at this site, so a larger passivant may have less room than one that was there as the insulator grew. In HSE06 the passivant isn't only a cap, as it also bonds to other atoms: in charge +2, Ga104; in charge +1 and 0, Al250. Such a charge's energies aren't those of one bond. Bare: In HSE06's charge 0 and −1 every held start rebonded, so that the defect left the site at which it was made, or spread into the glass. ", "HSE06": 2.14, "HISS": 2.18, "r²SCAN": 2.14}, {"member": "a dangling bond on Ga, backed by three As, at H118, 0.8 Å into the In₀.₅Ga₀.₅As from interface 2, the lower (110) face of In₀.₅Ga₀.₅As under Al₂O₃", "note": "At mid-gap HSE06 has the charge +1 when bare, and 0 with the passivant. The stack was built round an H atom at this site, so a larger passivant may have less room than one that was there as the insulator grew. In HSE06 the passivant isn't only a cap, as it also bonds to other atoms: in charge 0, Al255. Such a charge's energies aren't those of one bond. ", "HSE06": 3.41, "HISS": 3.45, "r²SCAN": 3.63}], "agreement": {"margin": 0.05, "all methods": {"on_each_member's_sign": {"agree": 2, "disagree": 0}, "on_each_pair's_order": {"agree": 1, "disagree": 0}}, "HISS against HSE06": {"on_each_member's_sign": {"agree": 2, "disagree": 0}, "on_each_pair's_order": {"agree": 1, "disagree": 0}, "mean_difference": 0.04, "mean_absolute_difference_as_percent_of_the_mean_size": 1.4, "mean_absolute_difference_in_changes_between_members_as_percent_of_their_mean_size": 0.0}, "r²SCAN against HSE06": {"on_each_member's_sign": {"agree": 2, "disagree": 0}, "on_each_pair's_order": {"agree": 1, "disagree": 0}, "mean_difference": 0.11, "mean_absolute_difference_as_percent_of_the_mean_size": 4.0, "mean_absolute_difference_in_changes_between_members_as_percent_of_their_mean_size": 17.3}}}, {"quantity": "the energy that passivation takes up, in eV, with atoms exchanged with their elements and the Fermi level at mid-gap in In₀.₅Ga₀.₅As", "methods_and_checks": ["Plane-wave PAW DFT, with waves that fade out about a cutoff of 510 eV and end at 561, the one k-point (¼, ¼, ¼) and 0.01 eV of Gaussian smearing. The meta-GGA r²SCAN and the screened hybrid HSE06 each relaxed all the atoms, at a fixed lattice. The learned potential PET-MAD proposed the forms. Each defect is in its lowest held charge, and a group such as OH is whole unless a note says otherwise. A layer's band edges are calculated apart, in the same functional on a k-mesh, and lined up by the potential at its inner atoms. They are the bulk material's, and lack a thin layer's confinement, though a monolayer's are those of the lone sheet. A crystal's have r²SCAN's shift from spin–orbit coupling, which nothing else has, and a glass's lie in the tails of its bands. Against 10 measured activation energies of H₂'s reaction with dangling bonds and of the H's loss, with zero-point terms, HSE06 was 0.35 eV off on average (16% of their size). That missed our marks, but beat predicting no change between like cases. The others' mean misses were: HISS 0.36 eV (17%), r²SCAN 0.39 eV (18%). At the Si and Ge of a channel, its barriers counted from H₂ in the gas were on average 0.33 eV too low (21%), and its energies to free an H atom 0.48 eV too high (18%). Some of the measured barriers count from H₂ dissolved in the oxide, which could move that first error by 0.1 eV (6%) either way. Those are all in Si, SiGe, SiC or SiO₂, and no other material's, passivant's or step's energy was checked. r²SCAN's anharmonic X–H stretches were on average 2.6% from 12 measured ones, some of them on free surfaces. That failed our check, as it did no better between like cases than predicting no change. Against 10 measured levels of dangling bonds at Si and SiC under SiO₂, HSE06 was 0.58 eV off on average (28% of the gap). That failed our check, as it did no better between like cases than predicting no change. On Si its +1/0 levels were on average 0.31 eV too low (28%), and its 0/−1 levels 0.13 eV too high (12%). On SiC those of a C adatom over a second-layer C, which may not be the measured centre, were 2.01 eV too high (62%). Against 46 measured levels of main-group defects in bulk crystals, placed in the middle of such stacks' channels, HSE06 gave a value for 43, and was 0.13 eV off on average (7% of the gap). That missed our marks, but beat predicting no change between like cases. Against 24 measured levels of transition metals placed likewise, HSE06 was 0.18 eV off on average (13% of the gap). That passed our check. Against 9 measured levels in insulators, which are less surely assigned, HSE06 gave a value for 7, and was 0.54 eV off on average (8% of the insulator's calculated gap), mostly too low. That missed our marks, but beat predicting no change between like cases. Against 36 measured valence offsets at insulators, HSE06 was 0.73 eV off on average (36% of their size), mostly too low. That missed our marks, but beat predicting no change between like cases. HSE06's isotropic hyperfine couplings were a median of 22% from 9 measured ones. That missed our marks, but beat predicting no change between like cases. For Al₂O₃ on In₀.₅Ga₀.₅As(110), the HSE06 barrier for holes from In₀.₅Ga₀.₅As into amorphous Al₂O₃, as a mean over its interfaces, is 1.04 eV (39%) over one laboratory's measurement. For Al₂O₃ on In₀.₅Ga₀.₅As(110), the HSE06 barrier for electrons from the valence edge of In₀.₅Ga₀.₅As into amorphous Al₂O₃, as a mean over its interfaces, is 1.63 eV (48%) under the median of 2 laboratories' measurements. On Al₂O₃ on In₀.₅Ga₀.₅As(110): Its faces' As was allowed to bond to the film's metal but not to O, which sets a large dipole. Six As and two Ga atoms there are threefold. In HSE06 the film's bands, and probably its defects' levels with them, lie 1.5 eV lower against the channel than on a cation-terminated (001) face, and the barrier for electrons is 1.2 eV in place of 2.8. Measured barriers are nearer the latter."], "members": [{"member": "a dangling bond on As, backed by two Ga and one In, at H112, 0.6 Å into the In₀.₅Ga₀.₅As from interface 1, the upper (110) face of In₀.₅Ga₀.₅As under Al₂O₃", "note": "At mid-gap HSE06 has the charge −1 when bare, and 0 with the passivant. The stack was built round an H atom at this site, so a larger passivant may have less room than one that was there as the insulator grew. In HSE06 the passivant isn't only a cap, as it also bonds to other atoms: in charge +2, Ga104; in charge +1 and 0, Al250. Such a charge's energies aren't those of one bond. Bare: In HSE06's charge 0 and −1 every held start rebonded, so that the defect left the site at which it was made, or spread into the glass. ", "HSE06": -0.66, "HISS": -0.83, "r²SCAN": -0.65}, {"member": "a dangling bond on Ga, backed by three As, at H118, 0.8 Å into the In₀.₅Ga₀.₅As from interface 2, the lower (110) face of In₀.₅Ga₀.₅As under Al₂O₃", "note": "At mid-gap HSE06 has the charge +1 when bare, and 0 with the passivant. The stack was built round an H atom at this site, so a larger passivant may have less room than one that was there as the insulator grew. In HSE06 the passivant isn't only a cap, as it also bonds to other atoms: in charge 0, Al255. Such a charge's energies aren't those of one bond. ", "HSE06": -1.93, "HISS": -2.09, "r²SCAN": -2.15}], "agreement": {"margin": 0.05, "all methods": {"on_each_member's_sign": {"agree": 2, "disagree": 0}, "on_each_pair's_order": {"agree": 1, "disagree": 0}}, "HISS against HSE06": {"on_each_member's_sign": {"agree": 2, "disagree": 0}, "on_each_pair's_order": {"agree": 1, "disagree": 0}, "mean_difference": -0.165, "mean_absolute_difference_as_percent_of_the_mean_size": 12.7, "mean_absolute_difference_in_changes_between_members_as_percent_of_their_mean_size": 0.8}, "r²SCAN against HSE06": {"on_each_member's_sign": {"agree": 2, "disagree": 0}, "on_each_pair's_order": {"agree": 1, "disagree": 0}, "mean_difference": -0.105, "mean_absolute_difference_as_percent_of_the_mean_size": 8.9, "mean_absolute_difference_in_changes_between_members_as_percent_of_their_mean_size": 18.1}}}]}